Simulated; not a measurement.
{"molecule": "Mg(iPr-amd)", "what": "The cross section and rate for the ionisation of (N,N'-diisopropylacetamidinato)magnesium by electrons, with its polarisability, in the gas", "formula": "C8H17MgN2", "ligands": {"iPr-amd": "N,N'-diisopropylacetamidinato"}, "about": "Each species is calculated as one molecule in vacuum, in its lowest form found. Molecules are chosen to fill series, and some have never been made.", "series": ["The ions of M(iPr-amd), in the gas", "The ions of MgX, in the gas"], "method": {"structure": "The lowest form found of the neutral, a doublet, from starts that the learned potential OrbMol-v2 proposed. It was relaxed in ωB97X-D3(BJ), in PySCF.", "cross_section": "The binary-encounter-Bethe (BEB) model of Kim and Rudd (Phys. Rev. A 50, 3954), a formula with no fitted constant, on the binding and kinetic energies of Hartree–Fock orbitals from PySCF 2.15.1. Those are in def2-TZVP. The level with the largest share (97%) of the orbital that ωB97X-D3(BJ)'s ion lacks is moved to ωB97M-V's vertical ionisation energy, as is any that lies above that, and the others keep Hartree–Fock's energies, which are often too deep. The rates depend strongly on those levels, so they're rougher than the peak. It's the total over all the ions that a collision gives, but leaves out excitation followed by autoionisation. Orbitals of like energies are listed together. Atoms beyond Ne have that basis uncontracted, and SBKJC core potentials, after Huo and Kim (Chem. Phys. Lett. 319, 576). Ionisation from those cores is left out.", "on_G₀W₀'s_levels": "The same sum, on ωB97X-D3(BJ)'s orbitals in that basis, with their binding energies from PySCF's G₀W₀ (density-fitted, by analytic continuation), and with no level moved. Each estimates a band of the photoelectron spectrum, without spin–orbit coupling, though beyond about 20 eV a real band often breaks up into satellites. Levels that DFT puts deeper than 40 eV only keep DFT's energies, and are marked so. A level's make-up is Löwdin's, in the free atoms' orbitals. Each spin has levels of its own, which only roughly stand for the ion's multiplets.", "dipole_and_polarisability": "ωB97M-V without its VV10 term, in PySCF, with all electrons in x2c-TZVPPall and diffuse functions. The polarisability is the electronic part alone, from the dipole in small static fields."}, "checks_against_measurements": ["On 13 measured peak cross sections of main-group molecules (etchants, CO2 and halides of Si, Ga, Ge and Sn), BEB on Hartree–Fock's levels is off by a mean of 1.54 Å² (20.6%), and it misses the limits that were set beforehand (20% in values, 50% in their differences, and 85% of those with the right sign). Its mean signed error is -9.8%, and its largest is 3.71 Å². Its differences between related molecules are 38% off, and 10 of the 11 that are clearly not zero have the right sign. On those 13, BEB on G₀W₀'s levels is off by 22.7%, and misses the limits too. On 7 more (alcohols, oxides of nitrogen and C2H2), which are too few to judge, the two are off by 12.5% and 20.6%, or 16.1% and 19.5% with a rough value for SiMe4.", "The rates, and the cross sections away from the peak, aren't checked.", "On 240 measured photoelectron bands up to 20 eV, of 50 small closed-shell molecules with no metal (matched in order), G₀W₀ is off by a mean of 0.24 eV (1.6%) and at most 1.0 eV, which passes the limit of 3% that was set beforehand. On 58 measured first bands of closed shells, many with heavy atoms, G₀W₀ is off by a mean of 0.15 eV (1.3%) and at most 0.5 eV, which passes the limit of 3% that was set beforehand. Radicals' aren't checked.", "On 16 measured polarisabilities (of hydrides, halides, three metallocenes and OsO4), ωB97M-V is off by a mean of 0.31 Å³ (3.6%), which passes the limit of 6% that was set beforehand, as do its trends. It had no case like this one, so this counts as unchecked."], "vertical_ionisation_energy_eV": {"ωB97M-V": 5.69, "PBE0-D3(BJ)": 5.88, "r²SCAN-D4": 5.89, "B2GP-PLYP-D3(BJ)": 5.8}, "Hartree–Fock_orbitals_[binding_eV,kinetic_eV,electrons]": [[6.2, 8.5, 1, "moved to the ionisation energy"], [8.5, 45.4, 2], [11.3, 40.2, 1], [11.6, 40.2, 3], [12.1, 36.0, 2], [13.0, 37.9, 2], [13.3, 32.1, 4], [13.6, 31.3, 2], [13.8, 34.9, 2], [14.5, 28.6, 6], [15.0, 29.1, 2], [15.4, 29.0, 2], [15.7, 27.3, 2], [16.4, 27.9, 4], [16.7, 26.8, 2], [17.7, 32.6, 2], [18.4, 30.4, 2], [19.3, 36.0, 2], [20.9, 38.1, 2], [22.6, 39.5, 2], [25.2, 34.9, 4], [26.8, 36.9, 2], [27.1, 42.3, 2], [28.7, 37.6, 2], [31.5, 46.2, 2], [34.2, 47.9, 2], [305.8, 435.9, 16], [422.2, 601.8, 4]], "BEB_cross_section_Å²": {"8 eV": 1.2, "10 eV": 2.22, "12 eV": 3.15, "15 eV": 5.37, "20 eV": 10.9, "30 eV": 19.1, "50 eV": 25.8, "70 eV": 27.1, "100 eV": 26.2, "200 eV": 20.6, "500 eV": 12.0, "1000 eV": 7.25}, "its_peak": {"eV": 72, "Å²": 27.1}, "BEB_rate_coefficient_for_Maxwellian_electrons_m³_per_s": {"kT = 2 eV": {"value": 2.8e-15, "with_the_methods'_highest_and_lowest_ionisation_energies": [2.5e-15, 2.8e-15]}, "kT = 3 eV": {"value": 1.2e-14, "with_the_methods'_highest_and_lowest_ionisation_energies": [1.1e-14, 1.2e-14]}, "kT = 5 eV": {"value": 4.9e-14, "with_the_methods'_highest_and_lowest_ionisation_energies": [4.7e-14, 4.9e-14]}, "kT = 10 eV": {"value": 2.1e-13, "with_the_methods'_highest_and_lowest_ionisation_energies": [2e-13, 2.1e-13]}}, "on_G₀W₀'s_levels": {"G₀W₀_levels_[binding_eV,kinetic_eV,electrons,make-up]": [[6.1, 10.3, 1, "70% Mg 3s"], [7.7, 47.5, 2, "85% N 2p"], [10.3, 41.6, 2, "54% N 2p, 20% C 2p"], [10.4, 38.8, 1, "47% N 2p, 25% C 2p"], [10.5, 42.8, 1, "55% N 2p"], [11.2, 36.3, 2, "60% C 2p, 22% N 2p"], [12.1, 38.3, 2, "60% C 2p, 22% H 1s"], [12.5, 32.5, 6, "57% C 2p, 31% H 1s"], [12.8, 35.7, 2, "48% C 2p, 32% H 1s"], [13.5, 31.7, 2, "54% C 2p, 34% H 1s"], [13.7, 28.2, 4, "58% C 2p, 37% H 1s"], [14.0, 29.8, 2, "64% C 2p, 31% H 1s"], [14.3, 29.7, 2, "67% C 2p, 24% H 1s"], [14.6, 28.1, 2, "61% C 2p, 31% H 1s"], [15.2, 28.2, 6, "63% C 2p, 23% H 1s"], [16.0, 33.6, 2, "59% C 2p"], [16.7, 30.4, 2, "56% C 2p, 22% N 2p"], [17.3, 35.3, 2, "46% C 2p"], [18.7, 39.2, 2, "31% C 2p, 28% H 1s"], [20.1, 40.5, 2, "30% C 2s, 23% N 2p"], [22.3, 35.8, 4, "48% C 2s, 33% H 1s"], [23.3, 37.8, 2, "42% C 2s, 27% H 1s"], [23.4, 43.6, 2, "36% C 2s, 24% C 2p"], [24.9, 38.6, 2, "59% C 2s"], [26.6, 46.3, 2, "33% N 2s, 31% C 2s"], [28.7, 48.5, 2, "40% N 2s, 36% C 2s"], [279.8, 435.5, 16, "99% C 1s", "DFT's"], [391.1, 601.3, 4, "100% N 1s", "DFT's"]], "BEB_cross_section_Å²": {"8 eV": 0.833, "10 eV": 1.9, "12 eV": 3.16, "15 eV": 6.33, "20 eV": 13.0, "30 eV": 22.4, "50 eV": 29.5, "70 eV": 30.7, "100 eV": 29.5, "200 eV": 23.0, "500 eV": 13.3, "1000 eV": 8.01}, "its_peak": {"eV": 69, "Å²": 30.7}, "BEB_rate_coefficient_for_Maxwellian_electrons_m³_per_s": {"kT = 2 eV": 2.4e-15, "kT = 3 eV": 1.2e-14, "kT = 5 eV": 5.5e-14, "kT = 10 eV": 2.4e-13}, "agreement": "Its first level, at 6.10 eV, is 7% above ωB97M-V's vertical ionisation energy. Its peak is 13% above that on Hartree–Fock's levels, and its rate at kT = 3 eV is within 1% of theirs."}, "in_ωB97M-V": {"dipole_moment_D": 2.47, "mean_polarisability_Å³": 25.7}, "atoms_in_ωB97X-D3(BJ)_Å": "Mg 0.000 0.000 0.000; C 1.179 3.444 -2.037; C 1.555 2.909 -0.651; C 0.741 3.602 0.442; N 1.328 1.478 -0.553; C 2.145 0.555 -1.056; C 3.463 0.875 -1.725; N 1.699 -0.693 -0.936; C 2.463 -1.858 -1.345; C 3.345 -2.369 -0.199; C 1.493 -2.943 -1.812; H 1.774 2.960 -2.827; H 0.116 3.239 -2.243; H 1.341 4.533 -2.104; H 2.621 3.144 -0.465; H 1.030 3.229 1.437; H -0.334 3.402 0.302; H 0.892 4.693 0.420; H 3.395 0.650 -2.801; H 4.268 0.253 -1.309; H 3.741 1.928 -1.611; H 3.118 -1.608 -2.200; H 3.930 -3.252 -0.505; H 2.716 -2.651 0.661; H 4.048 -1.592 0.141; H 2.031 -3.849 -2.133; H 0.881 -2.583 -2.653; H 0.812 -3.223 -0.990", "run_times": ["ωB97X-D3(BJ) relaxations of a neutral species, with its vibrations, and its single points in four functionals and with spin–orbit coupling, and its ions at that structure, its Hartree–Fock orbitals and its dipole in small fields, in PySCF (28 atoms): 1,314 s on 16 vCPUs (AMD EPYC).", "ωB97X-D3(BJ) single points of a neutral and its cation, with the neutral's Hartree–Fock orbitals and G0W0 levels, in PySCF (28 atoms): 461 s on 16 vCPUs (Intel Xeon)."]}